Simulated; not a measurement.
{"formula": "Au2GaBr6", "space_group": "C2/c", "property": "plasma frequency and Fermi velocity", "method": {"name": "r²SCAN+rVV10", "program": "The DFT code and BoltzTraP2 26.3.1", "known_error": "In our tests on 28 metals, its plasma frequencies missed the measured ones by 13% in the median and were mostly too high, most of all in the magnets Fe and FeSn, at 1.7 and 2.6 times the measured."}, "notes": ["BoltzTraP2 interpolated the bands from 687 irreducible k-points. The sums over the Fermi surface are at 300 K, without spin–orbit coupling. The plasma frequency is Drude's, unscreened. All electrons are taken to have one mean free path λ, which isn't calculated. Correlations that make electrons heavier are left out."], "caution": "Some of these results are doubtful; see the notes after them.", "structure": {"cell": {"a": 14.722, "b": 11.54, "c": 10.008, "beta": 130.72}, "sites": [["Au", "8f", 0.1187, 0.2552, 0.4975], ["Ga", "4e", 0, 0.8727, 0.25], ["Br", "8f", 0.1211, 0.2684, 0.7481], ["Br", "8f", 0.1297, 0.2694, 0.262], ["Br", "8f", 0.1313, 0.0233, 1.0045]], "relaxed_in": "r²SCAN+rVV10", "starting_structure": "a calculated one from the Alexandria database"}, "values": {"plasma_frequency_eV": 2.21, "rms_fermi_velocity_1e5_m_per_s": 5.49, "resistivity_times_mean_free_path_1e-16_ohm_m2": 55.6, "lowest_plasma_frequency_eV": 0.03, "highest_plasma_frequency_eV": 3.8, "resistivity_times_mean_free_path_along_best_axis_1e-16_ohm_m2": 18.7, "resistivity_times_mean_free_path_along_worst_axis_1e-16_ohm_m2": null}, "ground_state": {"method": "r²SCAN+rVV10", "program": "dft", "energy_above_hull_meV_per_atom": 93, "magnetic_order": "none"}, "notes_on_the_results": {"notes": ["The plasma frequency is 3.80 eV at 2° from the normal to the bc plane, 0.37 at 2° from c and 0.03 along b, with a root mean square of 2.21. On their own k-mesh, these sums have 0.22 states per eV and atom at the Fermi level.", "The resistivity times λ is 18.7 × 10⁻¹⁶ Ω m² at 2° from the normal to the bc plane, 2000 at 2° from c and over 100000 along b, with a harmonic mean of 55.6. A product of over 999 isn't given as a value, since it is only rough, and the k-mesh's noise can make it far too low.", "A plasma frequency under 0.2 eV may be mostly the k-mesh's noise.", "Its free electrons move almost only along one direction. Such a metal often opens a gap by a Peierls distortion, which needs a larger cell or less symmetry than the relaxation allows.", "The remaining notes are on the crystal's structure and ground state.", "In our runs, under 1% of the halogen-rich crystals that began from a measured structure were metals without moments. So the real crystal may distort, split its valences or take moments, and have a gap, though HSE06 seldom opened one in such a metal's own structure."]}, "run_times": {"this_property": ["r²SCAN+rVV10 single point with band energies, 7 runs (18 atoms, 72 k-points): from 26 s (bands at 39 k-points) to 2.0 min (bands at 687 k-points) on 16 vCPUs (Intel Xeon), summing to 9.0 min.", "BoltzTraP2, band interpolation and Boltzmann transport, 4 runs (18 atoms, 2 bands): from 2 s (39 irreducible k-points) to 3 s (687 irreducible k-points) on 4 vCPUs, summing to 9 s.", "Together these used 2.4 vCPU-hours."]}}